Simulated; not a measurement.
{"material": "amorphous SiO₂/largely crystalline HfO₂ with an oxide layer of 50% C and 50% Y", "family": "dipole layers between amorphous silica and largely crystalline hafnia", "design": {"dopant": "Y", "codopant": "C", "share": 50}, "added_cations_1e14_per_cm2": {"C": 3.63, "Y": 3.63}, "method": "Learned potentials made this structure. NEP89 quenched the two films, and PET-MAD relaxed them, and then, with every mass set to 25 u, melted the middle of the stack at 5000 K, held it at 3200 K for 4.5 ps, cooled it to 1400 K in 9 ps and then to 100 K, and relaxed it. r²SCAN at 500 eV (PAW, Γ point, dipole correction) then relaxed it for up to 12 steps, towards 0.12 eV/Å. Atoms tagged 0 stayed where the potentials put them, and those tagged 2 moved as one body. The undoped stacks' and crystalline oxides' values were calculated beforehand in the DFT code, with the same PAW files. A threshold shift is the vacuum step of a blank, which is the same stack with a layer of HfO₂, less this stack's. In trials with C alone, no chain of bonds joined the silica to the hafnia in 12 of 16 cells. The shift of such a cell is that of two separate faces with the oxide between them, and not of a bonded gate stack. About half of the carbon was free CO₂.", "check_against_measurements": "This method missed its check: for six elements, differences between mean shifts were 0.32 V off, where 0.25 was allowed and predicting no change gives 0.44. That supports a large change's direction, and not its size. The other quantities are unchecked. No measured shift was compared for C. Measured with Y alone, in other stacks: −0.14 V for 0.1 nm of its oxide, and −0.22 V for 0.7 nm (Zheng et al., IEEE Transactions on Electron Devices, 2022).", "limits": "There is no silicon channel, gate metal or fixed charge, and the layer was put at the interface by hand. The potentials have no explicit long-range electrostatics. PET-MAD's energies favour large dipoles more than r²SCAN's do, so it probably exaggerates differences between layers. The slab's free faces can set its gap. The melt's height is fixed by an assumed volume for each oxide, which the added thickness mostly repeats.", "note": "This is one small glass. Its step scatters from glass to glass by 0.6 to 1.2 V, depending on the layer, so only the mean of many is a prediction. A state's shares are as the DFT code divides it among the atoms, and another division would give other shares.", "zero_of_the_shifts": "The blank only adds HfO₂ to HfO₂, which should shift nothing, yet its vacuum step lies 0.26 ± 0.05 V from that of the stack with no layer, for an unknown cause. So the zero of these shifts is unsure by about that much, and those from the blank were mostly more negative than the measured ones.", "threshold_shift_of_all_cells_V": {"mean": -0.481, "standard_error": 0.088, "cells": 124, "mean_from_the_stack_with_no_layer": -0.215}, "r2SCAN": {"vacuum_step_hafnia_less_silica_eV": -1.021, "slab_gap_eV": 4.307, "highest_filled_state_shares": {"O": 0.95, "Si": 0.0, "Hf": 0.05, "C": 0.0, "Y": 0.0}, "lowest_empty_state_shares": {"O": 0.52, "Si": 0.01, "Hf": 0.43, "C": 0.01, "Y": 0.03}, "threshold_shift_V": -0.274, "largest_force_left_eV_per_angstrom": 0.119, "dopants": {"C": {"effective_coordination_number": 2.44, "oxygen_bond_angstrom": 1.22, "share_of_its_oxygens_on_Si": 0.2, "share_of_its_oxygens_on_Hf": 0.3}, "Y": {"effective_coordination_number": 5.1, "oxygen_bond_angstrom": 2.261, "share_of_its_oxygens_on_Si": 0.44, "share_of_its_oxygens_on_Hf": 0.62}}, "Si_O_Si_bridges": 42, "oxygens_on_one_Si": 12, "O_O_bonds": 0}, "structure_from_the_learned_potentials": {"cell_angstrom": [10.5, 10.5, 30.0], "elements": "O O Si O O O O Si O O O Si O O O Si O Si Si O O O O O O O Si O Si Si O O O Si O O Si O Si O Si O O O O Si O O Si O Si O O O O Si O O Si O O Si Si O O Si Si O Si Si O O O O Hf O O O O O O O O O Hf Hf O Hf Hf O O Hf O Hf O O O Hf O Hf Hf O O O O O O Hf Hf O O O Hf Hf O O Hf O Hf O O Hf O O O Hf O O O O Hf Hf O Hf O O O Hf O O O O Hf Hf O O O C C C C O Y O O O Y O O O O O Y O Y O", "tags": "1000100110000110010010110010011010101111100110011111001110000100111100112212111222122212111221121121212122212211121212112222122111122211211121211111111111111111111111", "positions_angstrom": [[6.292, 9.112, 9.997], [10.329, 9.98, 5.587], [3.38, 1.358, 6.29], [6.757, 5.049, 8.484], [0.854, 9.276, 10.0], [6.169, 8.656, 5.787], [4.841, 9.188, 7.969], [2.039, 9.962, 13.73], [8.49, 8.605, 14.031], [3.032, 5.545, 5.362], [8.821, 7.913, 5.663], [7.364, 7.682, 6.33], [7.902, 3.769, 6.515], [8.36, 7.421, 10.327], [2.779, 2.486, 10.201], [0.332, 0.782, 6.406], [10.494, 8.426, 7.696], [4.047, 2.15, 9.3], [10.331, 9.633, 8.785], [9.469, 2.91, 8.511], [8.922, 4.759, 10.479], [4.723, 3.605, 9.111], [6.462, 5.685, 10.78], [5.077, 0.94, 9.724], [10.488, 4.592, 6.807], [1.016, 7.548, 5.396], [10.026, 3.783, 9.783], [3.54, 8.05, 6.024], [9.413, 3.357, 6.951], [8.8, 6.991, 14.039], [1.65, 0.71, 11.497], [0.295, 0.471, 8.009], [0.116, 2.688, 10.787], [10.304, 8.426, 6.065], [10.391, 6.781, 14.383], [1.853, 0.997, 5.97], [2.072, 9.752, 10.947], [1.882, 3.222, 12.577], [3.797, 1.966, 14.57], [5.476, 4.858, 13.304], [1.62, 2.323, 11.31], [9.912, 2.078, 6.083], [6.963, 6.157, 6.027], [6.18, 3.29, 11.21], [0.771, 4.719, 9.276], [3.625, 4.202, 6.128], [1.872, 6.428, 7.528], [2.214, 9.014, 12.407], [7.682, 8.522, 9.366], [3.505, 9.49, 10.217], [6.022, 4.35, 9.88], [7.524, 3.166, 13.598], [3.558, 1.579, 7.897], [3.666, 2.724, 5.439], [5.021, 2.32, 13.556], [4.918, 9.832, 9.464], [2.401, 7.584, 17.365], [4.324, 0.111, 5.823], [2.386, 6.914, 6.044], [5.187, 4.408, 6.496], [7.48, 7.823, 7.93], [8.048, 6.02, 11.058], [4.714, 9.126, 6.368], [2.556, 3.998, 7.352], [5.066, 7.563, 12.475], [8.436, 2.928, 14.943], [6.048, 3.432, 12.893], [3.04, 0.694, 13.87], [6.7, 4.818, 6.873], [1.29, 4.928, 7.764], [8.417, 6.27, 12.608], [8.783, 9.722, 9.263], [6.376, 5.629, 24.574], [1.126, 8.383, 22.813], [6.311, 4.116, 17.582], [1.118, 5.656, 22.622], [2.834, 1.561, 20.359], [4.272, 1.048, 18.158], [9.982, 6.905, 17.608], [4.63, 8.385, 22.801], [4.628, 0.41, 22.616], [6.376, 0.379, 24.569], [9.833, 4.803, 20.899], [2.874, 5.631, 24.567], [9.879, 9.503, 23.11], [8.124, 1.666, 24.206], [2.821, 4.434, 21.057], [8.125, 6.915, 24.203], [1.074, 0.624, 20.494], [9.853, 9.68, 20.918], [0.539, 10.391, 14.05], [4.626, 1.668, 24.2], [4.625, 3.134, 22.811], [4.535, 0.552, 20.29], [1.217, 5.415, 16.198], [9.876, 8.068, 24.638], [5.242, 5.421, 16.576], [8.191, 0.633, 20.474], [6.374, 8.07, 24.625], [4.63, 5.196, 20.483], [4.626, 6.92, 24.195], [10.126, 9.189, 16.577], [6.374, 2.82, 24.634], [6.364, 1.435, 20.156], [1.122, 3.131, 22.81], [9.873, 5.626, 24.574], [8.132, 8.38, 22.813], [0.773, 7.443, 16.168], [9.871, 4.25, 23.103], [9.872, 2.818, 24.631], [6.432, 4.358, 21.032], [6.026, 6.641, 19.974], [7.985, 5.574, 20.463], [2.872, 4.251, 23.103], [8.114, 9.794, 18.853], [2.879, 8.07, 24.624], [9.9, 8.588, 18.951], [9.879, 0.378, 24.582], [6.57, 8.483, 19.478], [8.425, 7.439, 19.84], [2.873, 2.819, 24.63], [2.879, 9.502, 23.099], [8.131, 0.404, 22.625], [4.627, 5.655, 22.618], [1.135, 9.82, 18.909], [1.124, 1.666, 24.202], [2.88, 0.378, 24.567], [3.134, 6.699, 14.735], [2.857, 9.571, 20.962], [3.251, 6.458, 19.569], [9.383, 10.085, 14.983], [6.376, 4.251, 23.105], [8.122, 3.127, 22.81], [1.123, 6.917, 24.202], [1.132, 4.598, 18.645], [4.643, 4.177, 18.776], [8.123, 5.654, 22.621], [1.192, 5.488, 20.398], [5.796, 2.232, 17.048], [6.489, 9.562, 21.036], [1.121, 0.408, 22.621], [8.515, 1.321, 15.224], [6.382, 9.503, 23.1], [2.68, 8.394, 19.257], [4.26, 1.096, 15.954], [6.202, 10.435, 12.499], [0.879, 7.437, 19.924], [3.402, 7.93, 14.908], [7.328, 0.171, 12.441], [4.349, 7.003, 11.745], [4.768, 1.47, 17.102], [4.672, 9.172, 19.107], [3.031, 5.346, 17.501], [4.535, 8.394, 15.072], [7.851, 3.676, 16.275], [7.936, 4.761, 18.62], [9.825, 4.719, 17.243], [2.955, 3.216, 15.138], [7.82, 6.355, 15.138], [2.315, 8.772, 14.932], [3.613, 6.478, 11.033], [8.468, 0.411, 12.42], [1.332, 4.41, 14.226], [9.868, 1.656, 20.128], [5.724, 6.377, 14.696], [9.944, 3.586, 14.948]]}, "structure_after_r2SCAN": {"cell_angstrom": [10.5, 10.5, 30.0], "elements": "O O Si O O O O Si O O O Si O O O Si O Si Si O O O O O O O Si O Si Si O O O Si O O Si O Si O Si O O O O Si O O Si O Si O O O O Si O O Si O O Si Si O O Si Si O Si Si O O O O Hf O O O O O O O O O Hf Hf O Hf Hf O O Hf O Hf O O O Hf O Hf Hf O O O O O O Hf Hf O O O Hf Hf O O Hf O Hf O O Hf O O O Hf O O O O Hf Hf O Hf O O O Hf O O O O Hf Hf O O O C C C C O Y O O O Y O O O O O Y O Y O", "tags": "1000100110000110010010110010011010101111100110011111001110000100111100112212111222122212111221121121212122212211121212112222122111122211211121211111111111111111111111", "positions_angstrom": [[6.3, 9.108, 10.004], [10.329, 9.98, 5.587], [3.38, 1.358, 6.29], [6.757, 5.049, 8.484], [0.853, 9.228, 9.984], [6.169, 8.656, 5.787], [4.841, 9.188, 7.969], [2.0, 9.848, 13.725], [8.511, 8.393, 13.72], [3.032, 5.545, 5.362], [8.821, 7.913, 5.663], [7.364, 7.682, 6.33], [7.902, 3.769, 6.515], [8.322, 7.382, 10.349], [2.759, 2.539, 10.16], [0.332, 0.782, 6.406], [10.494, 8.426, 7.696], [4.04, 2.152, 9.3], [10.331, 9.633, 8.785], [9.469, 2.91, 8.511], [8.885, 4.715, 10.4], [4.723, 3.605, 9.111], [6.415, 5.648, 10.764], [5.029, 0.915, 9.748], [10.488, 4.592, 6.807], [1.016, 7.548, 5.396], [10.037, 3.766, 9.776], [3.54, 8.05, 6.024], [9.413, 3.357, 6.951], [8.73, 6.795, 13.946], [1.71, 0.665, 11.395], [0.295, 0.471, 8.009], [0.144, 2.715, 10.825], [10.304, 8.426, 6.065], [10.306, 6.463, 14.293], [1.853, 0.997, 5.97], [2.087, 9.68, 10.922], [1.974, 3.06, 12.618], [3.705, 1.877, 14.627], [5.46, 4.745, 13.278], [1.651, 2.274, 11.293], [9.912, 2.078, 6.083], [6.963, 6.157, 6.027], [6.09, 3.232, 11.158], [0.773, 4.714, 9.274], [3.625, 4.202, 6.128], [1.872, 6.428, 7.528], [2.221, 8.946, 12.38], [7.685, 8.503, 9.378], [3.519, 9.392, 10.206], [6.002, 4.329, 9.863], [7.446, 2.899, 13.372], [3.558, 1.579, 7.897], [3.666, 2.724, 5.439], [4.912, 2.254, 13.593], [4.914, 9.803, 9.472], [2.282, 7.003, 17.314], [4.324, 0.111, 5.823], [2.386, 6.914, 6.044], [5.187, 4.408, 6.496], [7.48, 7.823, 7.93], [8.007, 5.948, 11.014], [4.714, 9.126, 6.368], [2.556, 3.998, 7.352], [4.982, 7.417, 12.517], [8.261, 2.647, 14.755], [5.948, 3.302, 12.83], [2.977, 0.589, 13.926], [6.7, 4.818, 6.873], [1.29, 4.928, 7.764], [8.377, 6.007, 12.565], [8.788, 9.7, 9.269], [6.113, 4.697, 24.533], [0.863, 7.451, 22.772], [6.146, 3.594, 17.479], [0.854, 4.724, 22.581], [2.602, 0.673, 20.254], [4.276, 0.288, 18.087], [9.796, 6.531, 17.455], [4.367, 7.453, 22.76], [4.365, -0.522, 22.575], [6.113, -0.553, 24.528], [9.586, 3.874, 20.849], [2.61, 4.699, 24.526], [9.616, 8.571, 23.07], [7.861, 0.734, 24.165], [2.565, 3.513, 20.978], [7.862, 5.983, 24.162], [0.856, -0.247, 20.485], [9.594, 8.786, 20.951], [0.492, 10.333, 13.862], [4.363, 0.736, 24.159], [4.362, 2.202, 22.77], [4.312, -0.334, 20.262], [1.024, 5.052, 16.094], [9.613, 7.136, 24.597], [5.089, 5.032, 16.588], [7.918, -0.253, 20.479], [6.111, 7.138, 24.584], [4.362, 4.285, 20.376], [4.362, 5.988, 24.154], [10.099, 8.862, 16.152], [6.11, 1.888, 24.594], [6.111, 0.566, 20.278], [0.859, 2.199, 22.769], [9.61, 4.694, 24.533], [7.869, 7.448, 22.772], [0.67, 7.143, 16.098], [9.608, 3.318, 23.062], [9.609, 1.886, 24.59], [6.162, 3.458, 20.962], [5.776, 5.726, 19.864], [7.738, 4.652, 20.447], [2.609, 3.319, 23.062], [7.863, 8.902, 18.865], [2.616, 7.138, 24.583], [9.64, 7.723, 19.157], [9.616, -0.554, 24.541], [6.307, 7.586, 19.415], [8.162, 6.531, 19.89], [2.61, 1.887, 24.589], [2.616, 8.57, 23.058], [7.868, -0.528, 22.584], [4.364, 4.723, 22.577], [0.853, 8.929, 18.914], [0.861, 0.734, 24.161], [2.617, -0.554, 24.526], [2.936, 6.538, 14.645], [2.593, 8.712, 20.941], [2.985, 5.594, 19.519], [9.33, 9.866, 14.716], [6.113, 3.319, 23.064], [7.859, 2.195, 22.77], [0.86, 5.985, 24.161], [0.816, 3.94, 18.457], [4.4, 3.441, 18.574], [7.86, 4.722, 22.58], [0.944, 4.563, 20.323], [5.9, 1.589, 17.257], [6.229, 8.627, 20.994], [0.858, -0.524, 22.58], [8.367, 1.059, 15.056], [6.119, 8.571, 23.059], [2.437, 7.526, 19.265], [4.168, 1.01, 16.006], [6.048, 10.313, 12.617], [0.634, 6.529, 19.963], [3.266, 7.742, 14.879], [7.161, 0.016, 12.378], [4.298, 6.822, 11.784], [4.777, 0.961, 17.169], [4.418, 8.334, 19.091], [2.824, 4.661, 17.305], [4.413, 8.142, 15.123], [7.537, 3.422, 15.992], [7.798, 4.049, 18.514], [9.622, 4.336, 17.054], [2.854, 3.122, 15.235], [7.714, 6.3, 15.087], [2.216, 8.63, 14.91], [3.592, 6.259, 11.062], [8.291, 0.22, 12.169], [1.096, 4.262, 14.11], [9.62, 0.747, 20.184], [5.6, 6.134, 14.803], [9.751, 3.334, 14.83]]}, "run_times": ["melt and quench of 2 cells with the learned potential PET-MAD, 64 runs (166 atoms): 2,106 to 6,745 s each on 4 vCPUs (AMD EPYC, Intel Xeon).", "r²SCAN relaxation, 125 runs (166 atoms): 161 to 999 s each on 16 vCPUs (AMD EPYC, Intel Xeon).", "HSE06 single point, 4 runs (166 atoms): 435 to 1,223 s each on 16 vCPUs (AMD EPYC, Intel Xeon)."]}